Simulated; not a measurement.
{"formula": "Ba4CaPu3O12", "space_group": "Im-3m", "property": "a calculation that gave no result", "of": {"calculation": "relaxation and ground state"}, "method": {"name": "r²SCAN", "program": "dft"}, "structure": {"left_out_as_possibly_compressed": true, "relaxed_in": null, "starting_structure": "a calculated one from the Alexandria database"}, "notes_on_the_results": {"notes": ["The electrons settled in another state when the bands were calculated."]}, "run_times": {"relaxation_and_ground_state": ["The learned potential PET-OMat, first guess at the structure, which DFT may not use (20 atoms): 9 s on 4 vCPUs (Intel Xeon).", "r²SCAN single point, 13 runs (20 atoms, spin-polarised): from 19 s to 3.4 min (both of those: 4×4×4 k-mesh, light settings) on 4 vCPUs, summing to 17 min.", "r²SCAN single point, 15 runs (spin-polarised): from 12 s (20 atoms, 7×7×7 k-mesh) to 6.3 min (20 atoms, 4×4×4 k-mesh, light settings) on 16 vCPUs, summing to 26 min.", "r²SCAN relaxation, 9 runs (20 atoms, spin-polarised): from 21 s (5×5×5 k-mesh, 4 steps) to 4.3 min (5×5×5 k-mesh, 11 steps) on 16 vCPUs, summing to 24 min.", "r²SCAN single point with band energies, 5 runs (20 atoms, 256 k-points, bands at 99 k-points, spin-polarised): 30 s to 2.9 min each on 16 vCPUs, summing to 7.4 min.", "Together these used 16 vCPU-hours."]}}